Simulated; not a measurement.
{"step": "Ta((CH3)3CN)(CH3NCH2)(N(CH3)2)2* → Ta((CH3)3CN)(N(CH3)2)2* + CH3NCH2*", "face": "ε-TaN(10-11)", "about": "Part of a network of reactions for the thermal atomic layer deposition of TaN on itself. The slab was cut from the crystal at rev-vdW-DF2's lattice (a = 5.210, c = 2.913 Å), and is 9.2 Å thick, with its lowest 58% of atoms held and N outermost. In rev-vdW-DF2 it had the lowest surface energy of 12 endings with the film's own formula, of 4 low-index faces that aren't polar, each in its smallest cell. In rev-vdW-DF2's tests of this slab with Cl, CO and an adatom, a finer k-mesh than the energies' moved an energy of adsorption by up to 0.02 eV (0.7%), a wider cell (where the site was the same) by 0.006 eV (0.3%), and more held layers by 0.03 eV (1.1%), where the percentages are of those energies' mean size. Vibrations are taken on a rigid slab, so by the reduced mass the stretch of a bond to one of its N, other than H's, can be a quarter or more too low. The film is taken to be this form of the crystal, though it may grow in another, or be amorphous.", "method": "Plane-wave PAW DFT in our DFT code. rev-vdW-DF2 made the structures and vibrations, from starts that learned potentials proposed, and r²SCAN+rVV10, optB88-vdW and RPBE are single points on those structures. optB88-vdW is close kin to rev-vdW-DF2, so their agreement shows little, and RPBE has no dispersion, so it binds large fragments too weakly. A star marks what is adsorbed. Each fragment is alone in its cell on a clean face, where a film that grows is crowded and rough. Energies are electronic, with no zero-point energy unless they say so. The slab is Ta84N84, with its lowest 98 atoms held, in a cell of 1.96 nm² by 27.5 Å, with a dipole correction. Its k-mesh is 2×2 shifted for structures and 2×2 shifted for energies, which are extrapolated from a Gaussian smearing of 0.2 eV. Each energy had a search for lower electronic states. rev-vdW-DF2's also tested for a magnet, and the other methods have spin only where it found one. Wavenumbers are with the slab held still, so by the reduced mass the stretch of a bond to one of its atoms is too low, by up to about half where that atom is much the lighter. Reactants and products are each at their lowest found, and apart, from runs that aren't among those timed here. Atoms count as bonded within 1.22 times the sum of their covalent radii plus 0.1 Å, and hollows of different stacking aren't told apart.", "search": "The learned potential PET-MAD began 18 scans and 40 guesses with the bonds half made, and refined the lowest, which it also tried at 24 other places. Another learned potential climbed from 32 copies of the lowest tops. DFT tried 3 of the lowest paths, and a lower one may exist. Moves between sites and conformers are taken to be faster than the step. One calculator jumped between all these structures, which is the likely cause of any warning on its trajectory's energy.", "known_errors": ["Against 15 barriers of small molecules on Ru, Rh, Ir and NiAl, derived from measurements (three are those of functionals that match molecular beams, one of them RPBE), the mean absolute error was 0.41 eV (46% of the mean size) in rev-vdW-DF2, 0.50 (55%) in r²SCAN+rVV10, 0.35 (39%) in optB88-vdW and 0.16 (18%) in RPBE. On average rev-vdW-DF2 put the 7 from the gas 0.56 eV (77%) too low, the 5 splittings on the surface 0.29 eV (31%) too low and the 3 recombinations 0.28 eV (22%) too high. In rev-vdW-DF2, 29 differences between them of over 0.2 eV (0.87 on average) were 58% off, and 86% had the right sign. So rev-vdW-DF2 missed our pass mark (0.2 eV and 25%, with differences under 50% off and 85% right in sign). RPBE met it. Trends between faces are barely tested. No measured case had a halogen, a precursor or a large ligand, or was on Mo or a silicide.", "In all 26 whole reactions that were checked against tabulated enthalpies (of metal halides, carbonyls and RuO₄), all four methods put the way from the gaseous precursor to the film too far uphill, by a mean 1.6 to 1.9 eV a molecule (47% to 57% of the mean size). Their spread doesn't show this error, and how it's shared among the steps is unknown.", "A random 162 steps were searched again on PET-MAD alone, about three times as hard and from another seed. In rev-vdW-DF2 its top was over 0.1 eV lower (about 14% of a typical barrier) in 24, and that much higher in 11. Only 10 of the lower ones were converged saddles that lead to the products, and those were at most 0.5 eV lower.", "As a test of the program alone, VASP made r²SCAN+rVV10 single points on the same structures for 1099 steps of smaller fragments without spin. Its barriers differed from our DFT code's by a mean 0.004 eV (0.6% of their mean size), and by at most 0.03."], "outcome": "The top is a saddle that was converged on DFT's forces, with a negative curvature along its mode. DFT relaxations from its two sides gave the structures before and after it. Those could stop at 0.05 eV/Å, so either may be a shelf and no true minimum.", "top_above_the_reactants_eV": {"rev-vdW-DF2": 0.26, "r²SCAN+rVV10": 0.29, "optB88-vdW": 0.26, "RPBE": 0.17, "range": "0.12 eV, 49% of their mean size (0.03 eV without RPBE)"}, "reaction_energy_eV": {"rev-vdW-DF2": -2.18, "r²SCAN+rVV10": -2.34, "optB88-vdW": -2.13, "RPBE": -1.8, "range": "0.54 eV, 26% of their mean size (0.21 eV without RPBE)", "signs": "agree"}, "rates": {"about": "By transition-state theory, at kT/h over the highest in free energy of the top and the two sides, with no tunnelling, diffusion or count of equivalent paths. Where two fragments meet, a constant is per site, and is to be multiplied by both coverages. The adsorbate's atoms vibrate harmonically on a rigid slab, with imaginary modes and those under 50 cm⁻¹ raised to that, which understates the entropy of what is loosely bound.", "°C": [200, 300, 400], "forward": {"rev-vdW-DF2_zero_point_change_to_the_top_eV": -0.02, "rev-vdW-DF2_prefactor_over_the_top_at_300_°C_per_s": "5.2e+12", "log10_rate_constant_per_s": {"rev-vdW-DF2": [10.2, 10.7, 11.0], "r²SCAN+rVV10": [9.8, 10.4, 10.7], "optB88-vdW": [10.2, 10.7, 11.0], "RPBE": [11.1, 11.4, 11.6], "range": [1.3, 1.0, 0.9], "range_without_RPBE": [0.4, 0.3, 0.3]}}, "backward": {"rev-vdW-DF2_zero_point_change_to_the_top_eV": 0.02, "rev-vdW-DF2_prefactor_over_the_top_at_300_°C_per_s": "9.7e+12", "log10_rate_constant_per_s": {"rev-vdW-DF2": [-13.3, -8.7, -5.5], "r²SCAN+rVV10": [-15.3, -10.3, -6.9], "optB88-vdW": [-12.7, -8.2, -5.0], "RPBE": [-8.3, -4.6, -2.0], "range": [7.0, 5.7, 4.9], "range_without_RPBE": [2.6, 2.1, 1.9]}}}, "in_rev-vdW-DF2": {"apart": {"Ta((CH3)3CN)(CH3NCH2)(N(CH3)2)2*": "Ta to 1 N and 2 Ta; C to 2 Ta; N to 1 Ta (×2)", "Ta((CH3)3CN)(N(CH3)2)2*": "Ta to 1 N and 4 Ta; N to 1 Ta (×2)", "CH3NCH2*": "C to 2 Ta; N to 2 Ta"}, "along_the_path": {"before": {"eV_against_the_top_on_the_structures_mesh": -0.22, "parting_Ta1–N5_Å": 2.23, "bonded": "Ta to 1 N and 3 Ta; C to 2 Ta; N to 1 Ta (×2); C to 1 Ta"}, "top": {"eV_against_the_top_on_the_structures_mesh": 0.0, "parting_Ta1–N5_Å": 2.8, "bonded": "Ta to 1 N and 3 Ta; C to 2 Ta; N to 1 Ta (×2); C to 1 Ta"}, "after": {"eV_against_the_top_on_the_structures_mesh": -1.43, "parting_Ta1–N5_Å": 5.14, "bonded": "Ta to 2 N and 3 Ta; C to 2 Ta; N to 2 Ta; C to 1 Ta; H to 1 Ta; N to 1 Ta"}}, "at_the_top": {"bonds_to_the_slab_Å": {"Ta1–N(s)": [2.04], "Ta1–Ta(s)": [3.4, 3.5, 3.57], "C2–Ta(s)": [2.32, 2.61], "N5–Ta(s)": [2.06], "C15–Ta(s)": [2.71], "N37–Ta(s)": [2.32]}, "own_bonds_Å": {"C2–N5": 1.46, "N5–C6": 1.46, "C10–C14": 1.54, "C14–C15": 1.55, "C14–C19": 1.54, "Ta1–N23": 1.79, "C14–N23": 1.44, "Ta1–N28": 1.99, "C24–N28": 1.46, "N28–C29": 1.46, "Ta1–N37": 2.28, "C33–N37": 1.49, "N37–C38": 1.49}, "bader_charge_e": -0.44, "bader_charges_e": {"Ta1": 2.36, "C2": -0.14, "N5": -1.15, "C6": 0.36, "C10": 0.03, "C14": 0.42, "C15": -0.09, "C19": 0.03, "N23": -1.19, "C24": 0.32, "N28": -1.12, "C29": 0.34, "C33": 0.27, "N37": -1.17, "C38": 0.28}, "work_function_eV": {"clean": 4.27, "with_it": 3.42}, "d_band_centre_of_the_bonded_atoms_when_clean_eV": 0.91, "largest_move_of_a_slab_atom_Å": 0.19, "wavenumbers_cm-1": "138i 32 47 64 66 88 93 100 106 118 133 142 146 168 177 191 199 207 220 225 234 236 245 255 273 289 293 297 306 308 322 334 353 370 393 400 431 460 493 511 533 538 555 665 791 832 856 865 901 950 965 987 995 1032 1036 1043 1060 1068 1069 1082 1106 1115 1123 1132 1133 1138 1172 1175 1180 1219 1224 1236 1272 1339 1361 1380 1383 1385 1388 1402 1407 1409 1412 1415 1418 1426 1428 1432 1435 1437 1439 1441 1445 1450 1453 1456 1489 2737 2868 2871 2874 2879 2888 2900 2907 2920 2922 2930 2939 2939 2946 2948 2952 2980 3003 3004 3010 3016 3022 3022 3023 3031 3049", "structure_Å": "Ta1 0.00 0.00 1.88; C2 1.03 -3.18 1.10; H3 1.25 -4.22 1.39; H4 1.86 -2.53 1.41; N5 -0.29 -2.76 1.56; C6 -0.89 -3.56 2.62; H7 -1.97 -3.38 2.66; H8 -0.45 -3.31 3.61; H9 -0.73 -4.64 2.44; C10 -3.26 -1.05 3.89; H11 -2.48 -1.29 4.63; H12 -4.23 -0.98 4.41; H13 -3.32 -1.86 3.16; C14 -2.94 0.28 3.18; C15 -4.04 0.52 2.11; H16 -3.92 -0.28 1.33; H17 -5.04 0.43 2.54; H18 -3.91 1.55 1.71; C19 -3.01 1.45 4.19; H20 -2.27 1.30 4.99; H21 -2.80 2.40 3.69; H22 -4.01 1.51 4.64; N23 -1.62 0.22 2.63; C24 2.56 -0.90 3.22; H25 2.74 -1.97 3.48; H26 3.22 -0.28 3.86; H27 2.88 -0.75 2.17; N28 1.17 -0.53 3.41; C29 0.78 -0.67 4.81; H30 -0.26 -0.37 4.95; H31 1.42 -0.03 5.45; H32 0.91 -1.71 5.15; C33 2.08 2.29 2.48; H34 2.44 3.33 2.38; H35 1.90 2.09 3.55; H36 2.86 1.62 2.11; N37 0.82 2.12 1.70; C38 -0.16 3.07 2.28; H39 -0.33 2.85 3.35; H40 0.20 4.11 2.18; H41 -1.13 2.99 1.76; Ta(s) -1.52 0.14 -1.27; Ta(s) 1.81 -0.42 -0.97; Ta(s) -0.57 -2.62 -0.48; N(s) 0.03 -0.63 -0.06; Ta(s) 2.14 -3.65 -1.21; Ta(s) -4.20 1.12 -0.53; Ta(s) 1.40 2.89 -0.42"}}, "notes": ["Whatever has over nine atoms other than H is in a wider cell than the rest. Each energy is taken against its own cell's clean slab."], "run_times": ["a search for a fragment's poses with the learned potential PET-MAD (209 atoms): 2,522 s on 16 vCPUs (AMD EPYC).", "a search for a step's saddles with the learned potential PET-MAD (209 atoms): 4,588 s on 16 vCPUs (Intel Xeon).", "rev-vdW-DF2 search for a saddle and its ends in our DFT code, with the learned potential PET-MAD choosing the steps (209 atoms): 11,238 s on 16 vCPUs (Intel Xeon).", "rev-vdW-DF2 relaxation of a slab in our DFT code (168 atoms): 202 s on 16 vCPUs (Intel Xeon).", "a run of our DFT code that needed more memory, 2 runs (168 to 209 atoms): 312 to 547 s each on 16 vCPUs (AMD EPYC, Intel Xeon).", "rev-vdW-DF2 single point on a slab in our DFT code, with a search for lower electronic states, 2 runs (168 to 209 atoms): 532 to 890 s each on 32 vCPUs (AMD EPYC).", "r²SCAN+rVV10 single point on a slab in our DFT code, with a search for lower electronic states, 2 runs (168 to 209 atoms): 536 to 1,000 s each on 16 vCPUs (AMD EPYC, Intel Xeon).", "optB88-vdW single point on a slab in our DFT code, with a search for lower electronic states, 2 runs (168 to 209 atoms): 323 to 496 s each on 16 vCPUs (AMD EPYC, Intel Xeon).", "RPBE single point on a slab in our DFT code, with a search for lower electronic states, 2 runs (168 to 209 atoms): 292 to 431 s each on 16 vCPUs (AMD EPYC, Intel Xeon).", "rev-vdW-DF2 single point on a slab in our DFT code, with a search for lower electronic states (168 atoms): 192 s on 16 vCPUs (AMD EPYC).", "searches for saddles and their ends with a learned potential, and not DFT (209 atoms): 46 s on one shared H100.", "rev-vdW-DF2 force constants of an adsorbate by finite differences in our DFT code, 7 runs (209 atoms): 3,403 to 9,851 s each on 16 vCPUs (AMD EPYC, Intel Xeon)."]}